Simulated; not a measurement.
{"formula": "Ta5WMo4", "space_group": "P4/mmm", "property": "plasma frequency and Fermi velocity", "method": {"name": "r²SCAN", "program": "The DFT code and BoltzTraP2 26.3.1", "known_error": "In our tests on 28 metals, its plasma frequencies missed the measured ones by 13% in the median and were mostly too high, most of all in the magnets Fe and FeSn, at 1.7 and 2.6 times the measured."}, "notes": ["BoltzTraP2 interpolated the bands from 304 irreducible k-points. The sums over the Fermi surface are at 300 K, without spin–orbit coupling. The plasma frequency is Drude's, unscreened. All electrons are taken to have one mean free path λ, which isn't calculated. Correlations that make electrons heavier are left out."], "values": {"plasma_frequency_eV": 7.24, "rms_fermi_velocity_1e5_m_per_s": 7.47, "resistivity_times_mean_free_path_1e-16_ohm_m2": 7.87, "lowest_plasma_frequency_eV": 6.03, "highest_plasma_frequency_eV": 7.77, "resistivity_times_mean_free_path_along_best_axis_1e-16_ohm_m2": 6.86, "resistivity_times_mean_free_path_along_worst_axis_1e-16_ohm_m2": 11.2}, "structure": {"cell": {"a": 3.216, "c": 16.114}, "sites": [["Ta", "1a", 0, 0, 0], ["Ta", "2g", 0, 0, 0.1996], ["Ta", "2g", 0, 0, 0.3992], ["W", "1d", 0.5, 0.5, 0.5], ["Mo", "2h", 0.5, 0.5, 0.0999], ["Mo", "2h", 0.5, 0.5, 0.2998]], "relaxed_in": "r²SCAN", "starting_structure": "a calculated one from the Alexandria database"}, "ground_state": {"method": "r²SCAN", "program": "dft", "energy_above_hull_meV_per_atom": 6, "magnetic_order": "none"}, "notes_on_the_results": {"notes": ["The plasma frequency is 7.77 eV in the ab plane and 6.03 along c, with a root mean square of 7.24. On their own k-mesh, these sums have 0.60 states per eV and atom at the Fermi level.", "The resistivity times λ is 6.86 × 10⁻¹⁶ Ω m² in the ab plane and 11.2 along c, with a harmonic mean of 7.87."]}, "run_times": {"this_property": ["r²SCAN single point with band energies (10 atoms, 288 k-points, bands at 56 k-points): 15 s on 4 vCPUs (AMD EPYC).", "r²SCAN single point with band energies, 4 runs (10 atoms, 288 k-points): from 10 s (bands at 132 k-points) to 20 s (bands at 320 k-points) on 16 vCPUs (AMD EPYC), summing to 61 s.", "BoltzTraP2, band interpolation and Boltzmann transport, 3 runs (10 atoms, 15 bands): from 11 s (56 irreducible k-points) to 15 s (304 irreducible k-points) on 4 vCPUs (AMD EPYC), summing to 37 s.", "Together these used 20 vCPU-minutes."]}}